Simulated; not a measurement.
{"formula": "Ba2YGaTe5", "space_group": "Cmc2_1", "property": "effective masses", "method": {"name": "r²SCAN+rVV10 without spin–orbit coupling or phonons, as the bare bands' conductivity masses, averaged over each edge's carriers at 300 K", "program": "The DFT code and BoltzTraP2 26.3.1", "known_error": "In our tests against HSE06 with spin–orbit coupling, r²SCAN's mean masses were 8% off for the electrons of 12 semiconductors and 13% off for the holes of nine, which were mostly too light."}, "notes": ["A carrier's mass is the harmonic mean over directions.", "The distance to the next band is the least at one k-point, among the states within 0.1 eV of the edge.", "Spin–orbit coupling on its heavy atoms can change the masses markedly.", "The remaining notes are on the crystal's structure and ground state.", "Without spin–orbit coupling, a narrow gap in r²SCAN+rVV10 of a compound of Sb, Te, Hg or Tl can be too wide as well as too narrow.", "With spin–orbit coupling a gap in r²SCAN+rVV10 is usually too narrow, so it needn't be nearer the real one than the gap without."], "values": {"electron_mass_mₑ": 0.26, "electron_masses_by_direction_mₑ": {"along a": 0.14, "along c": 0.26, "along b": 1.2}, "electron_density_of_states_mass_mₑ": 0.3, "effective_density_of_conduction_states_at_300_K_per_cm3": 4.1e+18, "conduction_bottom_at": "Γ", "distance_to_the_next_conduction_band_eV": 0.47, "hole_mass_mₑ": 0.68, "hole_masses_by_direction_mₑ": {"along b": 0.34, "along a": 1.3, "along c": 1.4}, "hole_density_of_states_mass_mₑ": 0.86, "effective_density_of_valence_states_at_300_K_per_cm3": 2e+19, "valence_top_at": "Γ", "distance_to_the_next_valence_band_eV": 0.01}, "structure": {"cell": {"a": 4.467, "b": 20.16, "c": 14.149}, "sites": [["Ba", "4a", 0, 0.1215, 0], ["Ba", "4a", 0, 0.1268, 0.3612], ["Y", "4a", 0, 0.204, 0.6625], ["Ga", "4a", 0, 0.4405, 0.2609], ["Te", "4a", 0, 0.0439, 0.653], ["Te", "4a", 0, 0.2969, 0.0175], ["Te", "4a", 0, 0.3126, 0.3168], ["Te", "4a", 0, 0.3518, 0.6795], ["Te", "4a", 0, 0.4984, 0.9207]], "relaxed_in": "r²SCAN+rVV10", "starting_structure": "a measured one from the Crystallography Open Database"}, "ground_state": {"method": "r²SCAN+rVV10", "program": "dft", "energy_above_hull_meV_per_atom": 0, "magnetic_order": "none"}, "run_times": {"this_property": ["r²SCAN+rVV10 single point with band energies, 6 runs (18 atoms, 40 k-points): from 33 s (bands at 26 k-points) to 2.0 min (bands at 320 k-points) on 16 vCPUs (AMD EPYC), summing to 8.1 min.", "BoltzTraP2, band interpolation and Boltzmann transport (18 atoms, 7 bands, 429 irreducible k-points): 6 s on 4 vCPUs (Intel Xeon).", "Together these used 2.2 vCPU-hours."]}}